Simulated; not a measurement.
{"formula": "BaRh2Zn3", "space_group": "Cmcm", "property": "electric field gradients and quadrupole couplings", "method": {"name": "r²SCAN", "program": "dft", "known_error": "In our tests on 74 crystals, 83 quadrupole couplings of various elements lay typically 10% from the measured ones, and within 25% four times in five, though small ones can be far off."}, "notes": ["The gradients are for atoms at rest. Vzz is the tensor's principal value of largest size. A coupling is the size of eQVzz/h, for the isotope's tabulated quadrupole moment Q (Stone, IAEA, INDC(NDS)-0833, 2021). A site's number counts its element's sites in the structure's order."], "caution": "Some of these results are doubtful; see the notes after them.", "values": {"sites": {"Ba": {"Vzz_1e21_V_per_m2": -14.6, "asymmetry": 0.56, "isotope": "137Ba", "quadrupole_coupling_size_MHz": 83.1, "highest_NQR_line_MHz": 43.6}, "Rh": {"Vzz_1e21_V_per_m2": -12.4, "asymmetry": 0.16}, "Zn1": {"Vzz_1e21_V_per_m2": -8.37, "asymmetry": 0.87, "Vzz_axis": "along a", "isotope": "67Zn", "quadrupole_coupling_size_MHz": 24.7, "highest_NQR_line_MHz": 6.67}, "Zn2": {"Vzz_1e21_V_per_m2": 8.6, "asymmetry": 0.94, "Vzz_axis": "at 79° to its shortest bond (to Rh)", "isotope": "67Zn", "quadrupole_coupling_size_MHz": 25.4, "highest_NQR_line_MHz": 6.77}}}, "structure": {"cell": {"a": 10.286, "b": 7.83, "c": 5.772}, "sites": [["Ba", "4c", 0, 0.1592, 0.25], ["Rh", "8e", 0.303, 0, 0], ["Zn", "4c", 0, 0.5672, 0.25], ["Zn", "8g", 0.2022, 0.7709, 0.25]], "relaxed_in": "r²SCAN", "starting_structure": "a calculated one from the Open Quantum Materials Database"}, "ground_state": {"method": "r²SCAN", "program": "dft", "energy_above_hull_meV_per_atom": 0, "magnetic_order": "none"}, "notes_on_the_results": {"notes": ["At Ba and Rh, a coarser mesh of k-points may change the gradient by up to a quarter, or by 0.04 × 10²¹ V/m² where it is small.", "Where the asymmetry is near 1, Vzz's sign and axis say little."]}, "run_times": {"this_property": ["r²SCAN single point with electric field gradients, 2 runs (12 atoms): 13 s (420 k-points) and 27 s (768 k-points) on 16 vCPUs (AMD EPYC)."]}}